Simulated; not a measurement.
{"formula": "Fr3La(PO4)2", "space_group": "P-3m1", "property": "refractive index and optical absorption", "method": {"name": "r²SCAN by independent particles, moved to HSE06's gap, without excitons, local fields, phonons or spin–orbit coupling", "program": "dft", "known_error": "In our tests on 54 crystals with direct gaps over 1.2 eV, it missed the refractive index measured below the gap by 3% on average, while Abbe numbers were about a quarter too high, and absorption near the edge was often only half the measured."}, "notes": ["r²SCAN misplaces the f levels of La, so the transitions from or to them are unreliable.", "The remaining notes are on the crystal's structure and ground state.", "Nearly all the compounds of Fr from which the hull is built are copies of like elements' compounds, so a missing competing phase is likelier than usual.", "The gap in r²SCAN is typically 20 to 30% too narrow, by our tests."], "values": {"refractive_index_at_long_wavelengths": 1.72, "electronic_permittivity": 2.95, "refractive_index_at_589_nm": 1.74, "refractive_index_at_589_nm_by_polarisation": {"across c": 1.74, "along c": 1.72}, "birefringence_at_long_wavelengths": 0.026, "birefringence_at_589_nm": 0.028, "abbe_number": 56, "onset_of_direct_absorption_at_1_per_μm_eV": 6.16, "onset_above_band_gap_eV": 0.3, "onset_of_direct_absorption_at_10_per_μm_eV": 6.46, "direct_absorption_at_589_nm_per_μm": 0, "efficiency_of_an_ideal_solar_cell_0.5_μm_thick_by_direct_absorption_percent": 0.0}, "structure": {"cell": {"a": 6.006, "c": 8.763}, "sites": [["Fr", "1a", 0, 0, 0], ["Fr", "2d", "1/3", "2/3", 0.2321], ["La", "1b", 0, 0, 0.5], ["P", "2d", "1/3", "2/3", 0.7142], ["O", "2d", "1/3", "2/3", 0.8882], ["O", "6i", 0.1927, 0.8073, 0.6536]], "relaxed_in": "r²SCAN", "starting_structure": "a guess, made by putting other elements into another crystal's structure, with its cell estimated from like compounds, by learned potentials and a fit to DFT's volumes"}, "ground_state": {"method": "r²SCAN", "program": "dft", "energy_above_hull_meV_per_atom": 0, "magnetic_order": "none"}, "notes_on_the_results": {"notes": ["Every transition is moved up by 0.88 eV, which makes the least direct gap 5.93 eV, as in HSE06. The band gap in HSE06 is 5.86 eV, and without phonons nothing is absorbed between the two.", "The transition across r²SCAN's least direct gap, at Γ, is weak: its Kane energy 2|p|²/m is 0.02 eV, as a mean over polarisations (0.03 across c and 0.00 along c). That is summed over the 2 transitions within about 0.03 eV of the lowest. The first transition at that point whose mean Kane energy is 1 eV or more lies 0.55 eV higher.", "Some polarisation reaches 1 per μm at 6.14 eV, and at 6.34 eV all of them do, a spread of 0.20 eV. By axis, it is first reached at 6.14 eV across c and 6.34 eV along c. In between, the strongest absorption falls back to 1.1 per μm, at 6.28 eV.", "Up to 13 eV, the mean ε₂, smoothed by 0.1 eV, has peaks of 2.6 at 8.5 eV and 2.8 at 10.0 eV.", "The onsets share the error of HSE06's gap. In our tests on crystals other than halides to which it gave 4 to 6 eV, HSE06 missed 14 measured band gaps by 0.4 eV on average, nearly always too narrow, and 28 edges of absorption by as much, either way."]}, "run_times": {"this_property": ["HSE06 single point with band energies (14 atoms, 18 k-points, bands at 2 k-points): 11 s on 16 vCPUs (AMD EPYC).", "r²SCAN single point with independent-particle optics, 2 runs (14 atoms, 72 k-points): 28 s (1 k-point for the optics, 44 empty bands) and 14 min (66 empty bands, k·p interpolation between the k-points) on 4 vCPUs (Intel Xeon).", "Together these used 62 vCPU-minutes."]}}